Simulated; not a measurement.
{"formula": "KCuHgBr4", "space_group": "P2_1/m", "property": "Bader charges", "method": {"name": "r²SCAN+rVV10, with Bader's analysis of the density", "program": "our DFT code", "known_error": "In our tests on over 100 crystals, our DFT code's and VASP's mean charges of an element differed by 0.01 e in the median, and by about 0.3 e at most, in perchlorates, where our DFT code's match a calculation with all the electrons."}, "notes": ["Sites are numbered by element in the order of the structure's list, and are given only where an element's atoms differ by 0.05 e or more.", "A Bader charge is not an oxidation state: in a salt it's usually smaller, and in an alloy it also counts how the atoms share the space.", "Our own script averages the atoms' charges, and gives any maximum of the density on a bond between two like atoms of a non-metal or metalloid to those atoms.", "The values leave out spin–orbit coupling.", "The remaining notes are on the crystal's structure and ground state.", "r²SCAN binds monovalent Cu in halides too weakly against divalent Cu and the metal, by 0.3 to 0.5 eV for each Cu atom in our tests against measurement. So it makes the real CuCl, CuBr and CuI unstable, and halides with less Cu too stable.", "r²SCAN+rVV10 puts Cu's and Ag's filled d levels too high, so such a compound's gap is typically 1 to 2 eV too narrow, and can close."], "caution": "The crystal's structure or ground state is in some doubt; see the notes after the results.", "values": {"mean_charges_e": {"K": 0.87, "Cu": 0.59, "Hg": 0.65, "Br": -0.53}, "charges_of_unlike_sites_e": {"Br1": -0.42, "Br2": -0.68, "Br3": -0.5}, "mean_basin_volumes_Å3": {"K": 23.3, "Cu": 13.0, "Hg": 22.6, "Br": 34.9}}, "structure": {"cell": {"a": 5.972, "b": 7.667, "c": 9.176, "beta": 109.05}, "sites": [["K", "2e", 0.2721, 0.25, 0.0678], ["Cu", "2e", 0.874, 0.25, 0.6871], ["Hg", "2e", 0.2015, 0.25, 0.564], ["Br", "2e", 0.5323, 0.25, 0.4456], ["Br", "2e", 0.6636, 0.25, 0.876], ["Br", "4f", 0.0788, -0.0247, 0.7337]], "relaxed_in": "r²SCAN+rVV10", "starting_structure": "a calculated one from the Alexandria database"}, "ground_state": {"method": "r²SCAN+rVV10", "program": "our DFT code", "energy_above_hull_meV_per_atom": 39, "magnetic_order": "none"}, "notes_on_the_results": {"notes": ["The remaining notes are on the crystal's structure and ground state.", "The crystal's relaxation moved far from the starting structure."]}, "run_times": {"this_property": ["Our DFT code, r²SCAN+rVV10 single point with Bader charges (14 atoms, 120 k-points): 16 s on 16 vCPUs (Intel Xeon)."]}}